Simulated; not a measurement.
{"formula": "Ba8MgIn2", "space_group": "C2/m", "property": "electric field gradients and quadrupole couplings", "method": {"name": "r²SCAN", "program": "dft", "known_error": "These runs use the DFT code's usual PAW data, as the ground state did."}, "notes": ["The gradients are for atoms at rest. Vzz is the tensor's principal value of largest size. A coupling is the size of eQVzz/h, for the isotope's tabulated quadrupole moment Q (Stone, IAEA, INDC(NDS)-0833, 2021). A site's number counts its element's sites in the structure's order.", "Spin–orbit coupling is left out, which can move the gradients at and beside In. In our tests it moved some heavy elements' by next to nothing, and Bi's in Bi₂Se₃ by over half.", "The gradients are those of the magnetic state, whose order, uneven filling of the orbitals or slight distortion can give a site a gradient or an asymmetry that the structure's symmetry forbids. Where it makes a site's atoms differ, the largest is given. An NQR line leaves out the hyperfine field of that order, which would split it."], "caution": "Some of these results are doubtful; see the notes after them.", "values": {"sites": {"Ba1": {"Vzz_1e21_V_per_m2": 5.88, "asymmetry": 0.09, "isotope": "137Ba", "quadrupole_coupling_size_MHz": 33.6, "highest_NQR_line_MHz": 16.8}, "Ba2": {"Vzz_1e21_V_per_m2": -2.2, "asymmetry": 0.05, "isotope": "137Ba", "quadrupole_coupling_size_MHz": 12.6, "highest_NQR_line_MHz": 6.28}, "Ba3": {"Vzz_1e21_V_per_m2": -1.14, "asymmetry": 0.87, "isotope": "137Ba", "quadrupole_coupling_size_MHz": 6.48, "highest_NQR_line_MHz": 3.63}, "Ba4": {"Vzz_1e21_V_per_m2": -8.23, "asymmetry": 0.27, "isotope": "137Ba", "quadrupole_coupling_size_MHz": 47.0, "highest_NQR_line_MHz": 23.8}, "Mg": {"Vzz_1e21_V_per_m2": 0.35, "asymmetry": 0.54, "isotope": "25Mg", "quadrupole_coupling_size_MHz": 1.7, "highest_NQR_line_MHz": 0.486}, "In": {"Vzz_1e21_V_per_m2": -6.55, "asymmetry": 0.65, "Vzz_axis": "along b", "isotope": "115In", "quadrupole_coupling_size_MHz": 122, "highest_NQR_line_MHz": 19.7}}}, "structure": {"cell": {"a": 21.628, "b": 6.084, "c": 8.626, "beta": 109.41}, "sites": [["Ba", "4i", 0.102, 0, 0.4555], ["Ba", "4i", 0.1698, 0, 0.9588], ["Ba", "4i", 0.301, 0, 0.6986], ["Ba", "4i", 0.4687, 0, 0.2185], ["Mg", "2a", 0, 0, 0], ["In", "4i", 0.3158, 0, 0.303]], "relaxed_in": "r²SCAN", "starting_structure": "a calculated one from the Alexandria database"}, "ground_state": {"method": "r²SCAN", "program": "dft", "energy_above_hull_meV_per_atom": null, "magnetic_order": "ferrimagnetic", "kind_of_order_is_decided_in_this_method": false}, "notes_on_the_results": {"notes": ["At Ba1, Ba2, Ba3, Ba4 and Mg, a coarser mesh of k-points may change the gradient by up to a quarter, or by 0.04 × 10²¹ V/m² where it is small.", "Where the asymmetry is near 1, Vzz's sign and axis say little.", "The remaining notes are on the crystal's structure and ground state.", "The magnetic order is undecided, since a rougher run with opposed spins, which are slight within the atomic spheres, ended near or below parallel spins and wasn't followed up. DFT often gives a metal weak moments that the real one lacks, so this one's may not be real.", "We don't give the energy above the hull, which is in doubt."]}, "run_times": {"this_property": ["r²SCAN single point with electric field gradients (11 atoms, 384 k-points, spin-polarised): 2.8 min on 16 vCPUs (Intel Xeon).", "r²SCAN single point with electric field gradients on a coarser k-mesh as a check (11 atoms, 200 k-points, spin-polarised): 60 s on 16 vCPUs (Intel Xeon).", "Together these used 61 vCPU-minutes."]}}